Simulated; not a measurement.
{"formula": "C10H12O3", "space_group": "P-1", "property": "electric field gradients and quadrupole couplings", "method": {"name": "r²SCAN+rVV10", "program": "dft", "known_error": "In our tests on 74 crystals, 83 quadrupole couplings of various elements lay typically 10% from the measured ones, and within 25% four times in five, though small ones can be far off."}, "notes": ["The gradients are for atoms at rest. Vzz is the tensor's principal value of largest size. A coupling is the size of eQVzz/h, for the isotope's tabulated quadrupole moment Q (Stone, IAEA, INDC(NDS)-0833, 2021). A site's number counts its element's sites in the structure's order.", "Our tests had no ²H. Where water or a CH₃, NH₃ or NH₄ group turns, a measured coupling is an average, and can be far smaller.", "The remaining notes are on the crystal's structure and ground state.", "In a crystal of molecules, the gap in r²SCAN+rVV10 was typically 35 to 45% narrower than by G₀W₀ in our tests."], "values": {"sites": {"C1": {"Vzz_1e21_V_per_m2": -3.43, "asymmetry": 0.48}, "C2": {"Vzz_1e21_V_per_m2": 0.76, "asymmetry": 0.25}, "C3": {"Vzz_1e21_V_per_m2": 1.94, "asymmetry": 0.22}, "C4": {"Vzz_1e21_V_per_m2": 2.44, "asymmetry": 0.38}, "C5": {"Vzz_1e21_V_per_m2": 0.74, "asymmetry": 0.19}, "C6": {"Vzz_1e21_V_per_m2": 2.45, "asymmetry": 0.18}, "C7": {"Vzz_1e21_V_per_m2": 4.04, "asymmetry": 0.75}, "C8": {"Vzz_1e21_V_per_m2": 2.41, "asymmetry": 0.34}, "C9": {"Vzz_1e21_V_per_m2": 3.67, "asymmetry": 0.3}, "C10": {"Vzz_1e21_V_per_m2": 2.67, "asymmetry": 0.27}, "H1": {"Vzz_1e21_V_per_m2": 2.77, "asymmetry": 0.03, "isotope": "2H", "quadrupole_coupling_size_MHz": 0.192, "highest_NQR_line_MHz": 0.145}, "H2": {"Vzz_1e21_V_per_m2": 2.87, "asymmetry": 0.1, "isotope": "2H", "quadrupole_coupling_size_MHz": 0.198, "highest_NQR_line_MHz": 0.153}, "H3": {"Vzz_1e21_V_per_m2": 2.17, "asymmetry": 0.18, "isotope": "2H", "quadrupole_coupling_size_MHz": 0.15, "highest_NQR_line_MHz": 0.119}, "H4": {"Vzz_1e21_V_per_m2": 2.79, "asymmetry": 0.04, "isotope": "2H", "quadrupole_coupling_size_MHz": 0.193, "highest_NQR_line_MHz": 0.146}, "H5": {"Vzz_1e21_V_per_m2": 2.83, "asymmetry": 0.04, "isotope": "2H", "quadrupole_coupling_size_MHz": 0.195, "highest_NQR_line_MHz": 0.148}, "H6": {"Vzz_1e21_V_per_m2": 2.76, "asymmetry": 0.03, "isotope": "2H", "quadrupole_coupling_size_MHz": 0.191, "highest_NQR_line_MHz": 0.145}, "H7": {"Vzz_1e21_V_per_m2": 2.8, "asymmetry": 0.03, "isotope": "2H", "quadrupole_coupling_size_MHz": 0.193, "highest_NQR_line_MHz": 0.146}, "H8": {"Vzz_1e21_V_per_m2": 2.63, "asymmetry": 0.08, "isotope": "2H", "quadrupole_coupling_size_MHz": 0.182, "highest_NQR_line_MHz": 0.14}, "H9": {"Vzz_1e21_V_per_m2": 2.85, "asymmetry": 0.04, "isotope": "2H", "quadrupole_coupling_size_MHz": 0.197, "highest_NQR_line_MHz": 0.149}, "H10": {"Vzz_1e21_V_per_m2": 2.82, "asymmetry": 0.08, "isotope": "2H", "quadrupole_coupling_size_MHz": 0.195, "highest_NQR_line_MHz": 0.15}, "H11": {"Vzz_1e21_V_per_m2": 2.9, "asymmetry": 0.08, "isotope": "2H", "quadrupole_coupling_size_MHz": 0.2, "highest_NQR_line_MHz": 0.154}, "H12": {"Vzz_1e21_V_per_m2": 2.52, "asymmetry": 0.08, "isotope": "2H", "quadrupole_coupling_size_MHz": 0.174, "highest_NQR_line_MHz": 0.134}, "O1": {"Vzz_1e21_V_per_m2": 12.3, "asymmetry": 0.2, "Vzz_axis": "at 46° to the line to its nearest atom, an H", "isotope": "17O", "quadrupole_coupling_size_MHz": 7.62, "highest_NQR_line_MHz": 2.27}, "O2": {"Vzz_1e21_V_per_m2": 17.8, "asymmetry": 0.74, "Vzz_axis": "at 33° to its shortest bond (to C)", "isotope": "17O", "quadrupole_coupling_size_MHz": 11.0, "highest_NQR_line_MHz": 3.05}, "O3": {"Vzz_1e21_V_per_m2": -13.0, "asymmetry": 0.36, "Vzz_axis": "at 86° to its shortest bond (to C)", "isotope": "17O", "quadrupole_coupling_size_MHz": 8.02, "highest_NQR_line_MHz": 2.35}}}, "structure": {"cell": {"a": 5.005, "b": 7.94, "c": 11.61, "alpha": 76.07, "beta": 82.2, "gamma": 78.56}, "sites": [["C", "2i", 0.0162, 0.2338, 0.2176], ["C", "2i", 0.0069, 0.0665, 0.6528], ["C", "2i", 0.0772, 0.5856, 0.813], ["C", "2i", 0.1178, 0.874, 0.6875], ["C", "2i", 0.2931, 0.4594, 0.4109], ["C", "2i", 0.3114, 0.5111, 0.7503], ["C", "2i", 0.3354, 0.8682, 0.9559], ["C", "2i", 0.3502, 0.7952, 0.628], ["C", "2i", 0.4082, 0.2498, 0.0792], ["C", "2i", 0.4532, 0.6149, 0.6575], ["H", "2i", 0.0449, 0.1361, 0.718], ["H", "2i", 0.032, 0.4983, 0.1166], ["H", "2i", 0.0017, 0.8629, 0.0582], ["H", "2i", 0.2149, 0.9113, 0.3502], ["H", "2i", 0.1, 0.1253, 0.5657], ["H", "2i", 0.1133, 0.4156, 0.3919], ["H", "2i", 0.3082, 0.4165, 0.5069], ["H", "2i", 0.3098, 0.3206, -0.0017], ["H", "2i", 0.2555, 0.6029, 0.3886], ["H", "2i", 0.3828, 0.3698, 0.7743], ["H", "2i", 0.4547, 0.8775, 0.5541], ["H", "2i", 0.4685, 0.3473, 0.119], ["O", "2i", 0.1781, 0.7817, 0.0392], ["O", "2i", 0.2382, 0.1467, 0.1605], ["O", "2i", 0.2811, 0.0257, 0.9105]], "relaxed_in": "r²SCAN+rVV10", "starting_structure": "a measured one from the Crystallography Open Database"}, "ground_state": {"method": "r²SCAN+rVV10", "program": "dft", "energy_above_hull_meV_per_atom": 156, "magnetic_order": "none"}, "notes_on_the_results": {"notes": ["By Löwdin's projections, O1's p orbital along the axis of Vzz holds 1.37 electrons, and the two across it 1.73 each on average; O2's p orbital along the axis of Vzz holds 1.25 electrons, and the two across it 1.73 each on average; O3's p orbital along the axis of Vzz holds 1.79 electrons, and the two across it 1.49 each on average. These counts move charge from anions to cations, so they compare only between sites with like neighbours, and to about 0.03 electron. In our tests such counts followed large changes of a gradient, but not always those of about 10%.", "The remaining notes are on the crystal's structure and ground state.", "Its volume ends 5% smaller than in the measured structure from which it began. The calculation leaves out thermal and zero-point expansion."]}, "run_times": {"this_property": ["r²SCAN+rVV10 single point with electric field gradients (50 atoms, 112 k-points): 37 s on 16 vCPUs (Intel Xeon).", "r²SCAN+rVV10 single point (50 atoms, 112 k-points): 63 s on 16 vCPUs (Intel Xeon).", "Together these used 27 vCPU-minutes."]}}